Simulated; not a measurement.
{"formula": "LiCl·H2O", "space_group": "Cmcm", "property": "point defect", "of": {"defect": "H vacancy"}, "method": {"name": "HSE06 supercell at one k-point, with the atoms held where r²SCAN left them after a search in PBEsol, and corrected for its size", "program": "VASP 6.6.1, with our DFT code for the band gap and the permittivities, and pydefect 0.10.1 for the correction"}, "notes": ["Charges from +1 to −1 were calculated, in a supercell of 80 atoms whose images lie 10.7 Å apart. There, at one mean-value k-point, away from Γ, VASP relaxed six defect structures with PBEsol, and then, with r²SCAN, the best at each charge that the defect held. A relaxation stops, often at its first step in the second functional, once it is predicted to gain under 4 meV more in the first or 8 meV in the second, and that gain is counted. One that runs out of steps may have up to 50 meV left. The size correction (after Kumagai and Oba) uses a static permittivity of 8.6 to 9.5 by axis.", "Only the nearest neighbours are listed, so longer bonds may be left out.", "The remaining notes are on the crystal's structure and ground state.", "The gap in r²SCAN is typically 20 to 30% too narrow, by our tests."], "caution": "Some of these results are doubtful; see the notes after them.", "values": {"host_band_gap_eV": 6.94, "stable_charges": [1, -1], "transition_levels": [{"charges": "+1/-1", "above_valence_band_eV": 1.84, "below_conduction_band_eV": 5.1}]}, "structure": {"cell": {"a": 7.592, "b": 7.681, "c": 7.591}, "sites": [["Li", "4a", 0, 0, 0], ["Li", "4c", 0, 0.3197, 0.25], ["O", "8f", 0, 0.2652, 0.507], ["H", "16h", 0.1004, 0.3147, 0.5705], ["Cl", "8g", 0.2389, 0.0248, 0.25]], "relaxed_in": "r²SCAN", "starting_structure": "a measured one from the Crystallography Open Database"}, "ground_state": {"method": "r²SCAN", "program": "our DFT code", "energy_above_hull_meV_per_atom": 0, "magnetic_order": "none"}, "notes_on_the_results": {"notes": ["VASP then ran HSE06 on three of the defect's structures and on the perfect cell, with the atoms held. Those are the states that were stable in r²SCAN or might become so, and the hybrid hasn't tested any other charge. The valence-band top is the perfect cell's highest level, moved by r²SCAN's step from its k-point to the true top, and the gap of 6.9 eV is HSE06's by our DFT code.", "As the Fermi level rises through the gap, the defect's charge goes from +1 to −1. (+1/−1) lies 1.84 eV above the valence-band top and 5.10 eV below the conduction-band bottom. It takes more than one electron at once (negative U), and there the charge 0 lies 0.14 eV higher.", "Counting from the valence-band top, the study from r²SCAN's energies, in the same gap, has (+1/0) at 1.69 eV; (0/−1) at 1.80 eV.", "At a charge of −1, one H atom nearby moves 1.3 Å, to lie between two empty sites, and then has 2 O at 1.17 to 1.29 Å, while 2 other H atoms move 1.0 to 1.2 Å towards the site. At a charge of +1, one Cl atom nearby moves 1.1 Å towards the site, and then has 1 O at 1.70 Å.", "At a charge of +1, HSE06 leaves a force of 0.8 eV/Å, net of any in the perfect cell, on an atom, so that state might gain up to some tenths of an eV by relaxing.", "HSE06 often makes so wide a gap too narrow, by a few tenths of an eV or, in the widest, by over 2 eV, so levels may lie further from one edge or both than is given, and one just inside the true gap may be missed."], "on_the_method": {"known_error": "This sort of defect wasn't checked systematically, but donors' levels deeper than 0.1 eV were 0.3 eV from measured ones on average, and anion vacancies' 0.5 eV."}}, "run_times": {"this_property": ["Our DFT code, r²SCAN single point (20 atoms, 36 k-points): 7 s on 4 vCPUs (AMD EPYC).", "Our DFT code, HSE06 single point with band energies (20 atoms, 32 k-points, bands at 1 k-point): 22 s on 16 vCPUs (AMD EPYC).", "Our DFT code, r²SCAN single point with band energies (20 atoms, 108 k-points, bands at 4 k-points): 10 s on 4 vCPUs (AMD EPYC).", "Our DFT code, r²SCAN DFPT Γ-point phonons, permittivity and Born charges with their ground state (20 atoms, 36 k-points, further k-points of its own for the field's response): 22 s on 16 vCPUs (AMD EPYC).", "pydefect, finite-size charge corrections, 7 runs: 2 s each on 4 vCPUs, summing to 14 s.", "Its runs, timed or not, include those on the perfect crystal, and the semilocal search for the defect's structures."]}}